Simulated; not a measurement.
{"formula": "AgBi2RhO6", "space_group": "R3", "property": "electronic permittivity and Born charges", "method": {"name": "HSE06 perturbation theory, with the ions held, on the structure from r²SCAN", "program": "dft", "known_error": "In our tests of HSE06 on 19 crystals without moments, the electronic permittivity was typically 2% from the measured one, and at worst 35% too low."}, "notes": ["The indices and the reflectance, at normal incidence, hold well below the gap and above the vibrations, and the polarisability is by Clausius and Mossotti's relation. A single permittivity is a mean over directions, and the single index and the reflectance follow from the mean electronic permittivity. The principal indices are listed lowest first, and the birefringence is their spread.", "Tensors have x along a and y in the plane of a and b, and a Born tensor is that of the atom at its site's listed position, with a row for each direction of the field. An element's sites are numbered in the structure's order.", "The structure's stability wasn't tested in HSE06.", "The values leave out spin–orbit coupling.", "The remaining notes are on the crystal's structure and ground state.", "r²SCAN puts Cu's and Ag's filled d levels too high, so such a compound's gap is typically 0.8 to 1.5 eV too narrow, and can close."], "caution": "Some of these results are doubtful; see the notes after them.", "values": {"electronic_permittivity": 10.4, "refractive_index": 3.23, "principal_refractive_indices": [2.818, 3.416, 3.416], "birefringence": 0.598, "reflectance_below_the_gap": 0.278, "electronic_polarisability_Å3_per_formula_unit": 25.5, "electronic_permittivity_tensor": [[11.7, 0, 0], [0, 11.7, 0], [0, 0, 7.94]], "born_charges_e": [{"site": "Ag", "mean": 1.4, "tensor": [[1.38, 0.1, 0], [-0.1, 1.38, 0], [0, 0, 1.44]]}, {"site": "Bi1", "mean": 4.71, "tensor": [[5.0, -0.8, 0], [0.8, 5.0, 0], [0, 0, 4.12]]}, {"site": "Bi2", "mean": 5.11, "tensor": [[4.67, 0.75, 0], [-0.75, 4.67, 0], [0, 0, 5.99]]}, {"site": "Rh", "mean": 0.75, "tensor": [[-0.19, 0.17, 0], [-0.17, -0.19, 0], [0, 0, 2.63]]}, {"site": "O1", "mean": -2.14, "tensor": [[-2.66, -0.44, -1.44], [0.46, -1.26, 0.03], [-1.63, -0.2, -2.49]]}, {"site": "O2", "mean": -1.85, "tensor": [[-1.95, 0.8, -0.43], [0.05, -1.37, 1.06], [-0.12, 0.4, -2.24]]}]}, "structure": {"cell": {"a": 5.596, "c": 15.588}, "sites": [["Ag", "3a", 0, 0, 0], ["Bi", "3a", 0, 0, 0.2132], ["Bi", "3a", 0, 0, 0.7342], ["Rh", "3a", 0, 0, 0.5323], ["O", "9b", 0.0389, 0.3452, 0.1304], ["O", "9b", 0.0615, 0.6874, 0.2769]], "relaxed_in": "r²SCAN", "starting_structure": "a calculated one from the Alexandria database"}, "ground_state": {"method": "r²SCAN", "program": "dft", "energy_above_hull_meV_per_atom": 61, "magnetic_order": "none"}, "notes_on_the_results": {"notes": ["Where the gap without exact exchange is narrow or closed, as it is here, HSE06's electronic permittivity can be far off. In our test on PbS, as HSE06 relaxed it, it was 24% too low."]}, "run_times": {"this_property": ["HSE06 single point (10 atoms, 4×4×4 k-mesh): 30 s on 16 vCPUs (Intel Xeon).", "HSE06 DFPT permittivity and Born charges with their ground state (10 atoms, 4×4×4 k-mesh, 4×4×4 k-mesh for the field's response in a reduced basis, 8×8×8 k-mesh for the sum of the electric susceptibility, 3×3×3 k-mesh for the exact exchange in that response): 13 min on 16 vCPUs (AMD EPYC).", "Together these used 3.6 vCPU-hours."]}}